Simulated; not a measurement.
{"formula": "Pt2TiAl", "space_group": "I4/mmm", "property": "plasma frequency and Fermi velocity", "method": {"name": "r²SCAN", "program": "The DFT code and BoltzTraP2 26.3.1", "known_error": "In our tests on 28 metals, its plasma frequencies missed the measured ones by 13% in the median and were mostly too high, most of all in the magnets Fe and FeSn, at 1.7 and 2.6 times the measured."}, "notes": ["BoltzTraP2 interpolated the bands from 512 irreducible k-points. The sums over the Fermi surface are at 300 K, without spin–orbit coupling. The plasma frequency is Drude's, unscreened. All electrons are taken to have one mean free path λ, which isn't calculated. Correlations that make electrons heavier are left out."], "structure": {"cell": {"a": 4.648, "c": 5.6}, "sites": [["Pt", "4d", 0, 0.5, 0.25], ["Ti", "2a", 0, 0, 0], ["Al", "2b", 0, 0, 0.5]], "relaxed_in": "r²SCAN", "starting_structure": "a calculated one from the Alexandria database"}, "values": {"plasma_frequency_eV": 5.02, "rms_fermi_velocity_1e5_m_per_s": 4.48, "resistivity_times_mean_free_path_1e-16_ohm_m2": 9.9, "lowest_plasma_frequency_eV": 2.64, "highest_plasma_frequency_eV": 5.86, "resistivity_times_mean_free_path_along_best_axis_1e-16_ohm_m2": 7.45, "resistivity_times_mean_free_path_along_worst_axis_1e-16_ohm_m2": 28.9}, "ground_state": {"method": "r²SCAN", "program": "dft", "energy_above_hull_meV_per_atom": 34, "magnetic_order": "none"}, "notes_on_the_results": {"notes": ["The plasma frequency is 5.86 eV in the ab plane and 2.64 along c, with a root mean square of 5.02. On their own k-mesh, these sums have 0.73 states per eV and atom at the Fermi level.", "The resistivity times λ is 7.45 × 10⁻¹⁶ Ω m² in the ab plane and 28.9 along c, with a harmonic mean of 9.90.", "The remaining notes are on the crystal's structure and ground state.", "The crystal's relaxation began in space group Fmmm with 4 atoms in the primitive cell, and ended within 0.03 Å of the higher symmetry of space group I4/mmm.", "Another structure of this formula, one built by analogy with a form of TiPt₂Zn, in space group Pmmn, lies 30 meV per atom below the crystal."]}, "run_times": {"this_property": ["r²SCAN single point with band energies, 3 runs (4 atoms, 9×9×9 k-mesh): from 16 s (bands at 216 k-points) to 20 s (bands at 512 k-points) on 4 vCPUs (Intel Xeon), summing to 55 s.", "BoltzTraP2, band interpolation and Boltzmann transport, 2 runs (4 atoms, 3 bands): 8 s (216 irreducible k-points) and 8 s (512 irreducible k-points) on 4 vCPUs (Intel Xeon).", "Together these used 4.7 vCPU-minutes."]}}